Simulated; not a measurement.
{"what": "The passage of one O atom through graphene with a six-atom hole (one ring).", "series": ["Non-metal atoms through graphene with a six-atom hole (one ring) (the atom changes)", "O atoms through openings in graphene (the opening changes)", "O atoms through sheets with a six-atom hole (one ring) (the sheet changes)"], "method": "Plane-wave PAW DFT in VASP 6.6.1, with Gaussian smearing of 0.05 eV, and a correction of the energy for the cell's dipole. Structures, and every value that names no other method, are from r²SCAN+rVV10 on a shifted 2×2 k-mesh, at its own lattice constant. Structures, paths and vibrations are on quicker settings (450 eV, coarser grids and softer datasets), and the values under energies are single points at 500 eV. At each minimum and top the next lower total moment was tried too. So was the next higher, if the free guest and the empty sheet have that much, if moments were opposed, or if the gap for turning a spin was under 1.2 eV. Where a low-lying state had two or more unpaired electrons on separate atoms, one start with those opposed was tried as well. The values of HSE06+D3(BJ), rev-vdW-DF2, RPBE+D3(0) are single points at those structures, from r²SCAN+rVV10's lowest spin state and any of another total within 0.4 eV, and not their own minima or saddles. D3 is added by the library dftd3, with no three-body term. Each value under energies includes the change that r²SCAN+rVV10 gave on a shifted 4×4 k-mesh. The periodic cell is neutral, with one guest, and the sheet free-standing, with no substrate or field. Spin is collinear, with no spin–orbit coupling. Energies are static, with no zero-point or thermal terms, except where they say so.", "search": "The learned potential PET-MAD-S 1.6 proposed the structures: it dropped the atom on up to ten spots of each face (or of one, where they're alike) and put it at 16 random places in the sheet, all within 3.4 Å of the defect's middle. The minima and tops given here were then relaxed in r²SCAN+rVV10, with every atom free and the cell fixed, by our own optimiser. A hop's images were roughly relaxed across it, each with a spring to its proposed place, and its saddle was then converged with no spring. A saddle's order was tested only in the guest's own vibrations. The atom was also dropped into the widest channel in r²SCAN+rVV10 itself, and straight over the potential's best landing if that lay within the sheet and no other drop had reached it. The path is the lowest over all those hops, which may be joined through copies by symmetry. Hops that looked far lower than the highest weren't climbed. No path was tried on which the atom stays behind in place of one of the sheet's, or carries one away, so a lower route may exist.", "lab_check": "This kind missed its only measured barrier: r²SCAN+rVV10 gives 4.2 eV for H through flat graphene, four times the 1.0 eV that one lab infers for it (Sun et al., arXiv:1912.09220), perhaps of another process. H's binding to graphene is within 3% of a value inferred from its lifetime on graphite, and Si's bond in graphene's vacancy within 4% of its imaged length. Six of seven observed sites or moments are right. The exception is H on h-BN, which is seen on B in a thin film, and here rests unbonded. Nothing is checked for the chalcogenides, or for a barrier at a defect.", "known_errors": "The search can miss a lower path or minimum. Two random cases that were searched again, harder and from another seed, gave the same within 1 meV, which is too few to say how often. The cell's size is still untested for atoms. The other functionals are at the main one's lattice constant, so part of their spread is strain. In graphene and h-BN, RPBE gains about 0.8 eV for each Å by which the sheet's bonds lengthen in all, which can be most of a low barrier, and rev-vdW-DF2 a third of that. ", "definitions": "A minimum counts if the guest has pulled none of the sheet's atoms from its place and lies within 4.2 Å of the defect's axis, or else only where no other was found. A landing is the lowest such one that an atom dropped from that side relaxed into, which can lie within the sheet, or any lower one on the paths at over 0.5 Å from the middle on that side, if the way from there has the same top. A barrier is the path's top over that landing, so it leaves out the energy to get away again afterwards. The binding energy is the free atom's and the empty sheet's, less that of the deepest minimum that counts, which needn't lie on the path. A height is over the sheet's middle plane, as that lies about the atom. ", "doubts": ["Some of these results are doubtful; see the notes after them."], "empty_sheet": {"cell": "C66", "lattice_constant_A": 2.456, "faces_are_alike": true, "widest_straight_channel_radius_to_the_nuclei_A": 2.92, "buckling_A": 0.0, "cell_moment_muB": 0, "largest_opposed_moments_in_the_atoms'_spheres_muB": {"r²SCAN+rVV10": [0.58, -0.58], "HSE06+D3(BJ)": [0.58, -0.58], "rev-vdW-DF2": [0.51, -0.51], "RPBE+D3(0)": [0.52, -0.52]}, "about": "It was relaxed from the lowest form that an earlier search, in our DFT code, had found from starts near the plain cut. One whose atoms have hopped to other sites could be lower.", "largest_move_as_the_opening_relaxed_A": 0.09}, "free_atom_moment_muB": {"r²SCAN+rVV10": 2.0, "HSE06+D3(BJ)": 2.0, "rev-vdW-DF2": 2.0, "RPBE+D3(0)": 2.0}, "outcome": "From above the atom relaxes as far as it does from below, so no barrier was found on the way in. What holds it back is the depth of its minimum. In r²SCAN+rVV10 the opening holds the atom 5.2 eV more tightly than the perfect sheet's face does, so getting away costs more than passing.", "energies": {"barrier_from_above_eV": {"r²SCAN+rVV10": 0.0}, "binding_energy_eV": {"r²SCAN+rVV10": 7.0, "HSE06+D3(BJ)": 7.06, "rev-vdW-DF2": 7.74, "RPBE+D3(0)": 7.29}, "deepest_minimum_over_half_a_molecule_of_O₂_eV": {"r²SCAN+rVV10": -4.2, "HSE06+D3(BJ)": -4.38, "rev-vdW-DF2": -4.67, "RPBE+D3(0)": -4.4}, "deepest_minimum_over_an_adatom_on_the_perfect_sheet_eV": {"r²SCAN+rVV10": -5.21, "HSE06+D3(BJ)": -5.46, "rev-vdW-DF2": -5.56, "RPBE+D3(0)": -5.47}}, "agreement": {"binding_energy": "The 4 functionals span 0.74 eV (11% of r²SCAN+rVV10's value), and agree on the sign."}, "landing_from_above": {"height_A": 0.0, "nearest_neighbours_A": {"C": [1.46, 1.46]}, "moment_in_the_guest's_paw_sphere_muB": 0.0, "guest_bader_charge_e": -0.95, "largest_move_of_a_sheet_atom_A": 0.28, "cell_moment_muB": 0, "largest_opposed_moments_in_the_atoms'_spheres_muB": {"r²SCAN+rVV10": [0.57, -0.57], "HSE06+D3(BJ)": [0.57, -0.57], "rev-vdW-DF2": [0.51, -0.51], "RPBE+D3(0)": [0.52, -0.52]}}, "held_in_the_widest_channel": {"about": "In r²SCAN+rVV10 on the quicker settings, with the atom held at the height at which that is narrowest, and all else roughly relaxed on a spring. It needn't be a minimum or a saddle.", "over_the_free_atom_eV": -0.48}, "structures": {"about": "Cartesian positions in Å, from r²SCAN+rVV10, of the guest and then of 24 of the sheet's atoms about its way.", "cell": [[14.737, 0.0, 0.0], [-7.368, 12.762, 0.0], [0.0, 0.0, 14.0]], "empty": ["C -1.22 3.55 0.00", "C 0.00 2.92 0.00", "C 2.46 -2.83 0.00", "C 2.53 -1.46 0.00", "C 2.53 1.46 0.00", "C 3.68 0.71 0.00", "C 1.22 3.55 0.00", "C 2.46 2.83 0.00", "C 3.68 -0.71 0.00", "C -4.91 -2.84 0.00", "C -3.69 -3.55 0.00", "C -4.92 -1.42 0.00", "C -3.68 0.71 0.00", "C -1.23 -4.97 0.00", "C 0.00 -5.67 0.00", "C -2.46 -2.83 0.00", "C -1.22 -3.55 0.00", "C -3.68 -0.71 0.00", "C -2.53 -1.46 0.00", "C -2.53 1.46 0.00", "C -2.46 2.83 0.00", "C 1.23 -4.97 0.00", "C 0.00 -2.92 0.00", "C 1.22 -3.55 0.00"], "landing_from_above": ["O -0.84 -1.46 0.00", "C -1.24 3.59 0.00", "C -0.03 2.93 0.00", "C 2.38 -2.75 0.00", "C 2.54 -1.39 0.00", "C 2.55 1.44 0.00", "C 3.73 0.72 0.00", "C 1.21 3.53 0.00", "C 2.45 2.81 0.00", "C 3.72 -0.69 0.00", "C -4.91 -2.86 0.00", "C -3.74 -3.62 0.00", "C -4.79 -1.44 0.00", "C -3.57 0.68 0.00", "C -1.27 -5.05 0.00", "C -0.02 -5.68 0.00", "C -2.52 -2.97 0.00", "C -1.31 -3.67 0.00", "C -3.49 -0.76 0.00", "C -2.29 -1.61 0.00", "C -2.48 1.51 0.00", "C -2.46 2.88 0.00", "C 1.14 -4.87 0.00", "C -0.25 -2.79 0.00", "C 1.08 -3.40 0.00"]}, "notes_on_the_results": {"doubts": ["1 of the proposed minima didn't relax in DFT, and could be lower."]}, "run_times": ["r²SCAN+rVV10 relaxations of the perfect sheet's unit in VASP, at eight lattice constants (2 atoms): 292 s on 8 vCPUs (AMD EPYC).", "r²SCAN+rVV10 relaxation in VASP, with any trials of other spin states, 7 runs (66 to 67 atoms): 1,777 to 25,378 s each on 16 vCPUs (AMD EPYC).", "a search for resting places and paths, by the learned potential PET-MAD-S 1.6 (67 atoms): 122 s on 8 vCPUs (AMD EPYC).", "r²SCAN+rVV10 relaxation of one image across its path, in VASP (67 atoms): 8,762 s on 16 vCPUs (AMD EPYC).", "single points in VASP, with any trials of other spin states, by r²SCAN+rVV10, rev-vdW-DF2, RPBE+D3(0), 2 runs (66 to 67 atoms): 6,444 to 7,133 s each on 16 vCPUs (AMD EPYC).", "single points in VASP, with any trials of other spin states, by r²SCAN+rVV10, HSE06+D3(BJ), 2 runs (66 to 67 atoms): 2,584 to 2,713 s each on 32 vCPUs (AMD EPYC, Intel Xeon).", "single points in VASP, with any trials of other spin states, by r²SCAN+rVV10, rev-vdW-DF2, RPBE+D3(0), 2 runs (1 to 2 atoms): 398 to 596 s each on 8 vCPUs (AMD EPYC).", "single points in VASP, with any trials of other spin states, by r²SCAN+rVV10, HSE06+D3(BJ), 2 runs (1 to 2 atoms): 380 to 462 s each on 8 vCPUs (AMD EPYC).", "single points in VASP, with any trials of other spin states, by r²SCAN+rVV10 (1 atoms): 135 s on 8 vCPUs (AMD EPYC).", "r²SCAN+rVV10 relaxation in VASP, with any trials of other spin states (2 atoms): 500 s on 8 vCPUs (AMD EPYC)."]}